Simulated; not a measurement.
{"series": "GaN with 2 X on cation sites, in a cell of 48 formula units, stress-free", "what_changes": "the element X", "about": "These values are gathered from the members' own records, and the series may have further members that aren't given here. A pair of members is compared in the methods that have both. The methods disagree on it if two put it in opposite orders, each by more than any stated margin, and it's otherwise too close to tell if one is within that margin. Signs are counted likewise. A percentage is null where the mean size is within the margin. Agreement between methods doesn't show that they're right.", "quantities": [{"quantity": "the rock salt phase's energy over the wurtzite phase's, in meV per formula unit", "methods_and_checks": ["DFT, from structures that the learned potential PET-MAD proposed. Each semilocal functional has its own relaxations, and any other method is a single point on those of r²SCAN+rVV10. Rock salt's cations are always quasi-random. The nearest checks against measurements follow, for r²SCAN+rVV10. The dopant's share past which rock salt is lower than wurtzite, against where it first appears in films: 33% off on 4 values (mark 25%). This missed our marks. It's 49% against 35 to 40% in AlScN, 37% against 58% in ZnMgO, and 19% against 30% in AlCrN."], "members": [{"member": "Sc", "r²SCAN+rVV10": 812.3, "r²SCAN": 868.3, "PBEsol": 781.7, "LDA": 797.4, "HSE06": 877.1}, {"member": "B", "note": "Its own record lists a doubt. In r²SCAN, the rock salt phase distorted past our own limit of 0.40 Å rms. In PBEsol, the rock salt phase distorted past our own limit of 0.40 Å rms.", "r²SCAN+rVV10": 882.2, "LDA": 874.3, "HSE06": 937.9}, {"member": "Y", "r²SCAN+rVV10": 818.4, "r²SCAN": 873.6, "PBEsol": 782.5, "LDA": 799.9, "HSE06": 882.9}, {"member": "Gd", "r²SCAN+rVV10": 831.7, "r²SCAN": 886.9, "PBEsol": 793.0, "LDA": 811.1, "HSE06": 896.8}, {"member": "La", "note": "No value, as the rock salt phase distorted past our own limit of 0.40 Å rms."}, {"member": "Lu", "r²SCAN+rVV10": 818.7, "r²SCAN": 874.7, "PBEsol": 786.2, "LDA": 803.4, "HSE06": 883.7}, {"member": "In", "r²SCAN+rVV10": 876.2, "r²SCAN": 932.1, "PBEsol": 847.7, "LDA": 867.7, "HSE06": 943.1}, {"member": "Er", "r²SCAN+rVV10": 820.9, "r²SCAN": 876.6, "PBEsol": 786.0, "LDA": 803.3, "HSE06": 886.5}, {"member": "Nd", "r²SCAN+rVV10": 847.3, "r²SCAN": 901.7, "PBEsol": 802.6, "LDA": 822.8, "HSE06": 910.5}, {"member": "Dy", "r²SCAN+rVV10": 825.3, "r²SCAN": 880.7, "PBEsol": 788.6, "LDA": 806.4, "HSE06": 890.8}, {"member": "Yb", "r²SCAN+rVV10": 817.7, "r²SCAN": 873.6, "PBEsol": 784.8, "LDA": 801.8, "HSE06": 883.7}, {"member": "Sb", "note": "Its own record lists a doubt. In the rock salt phase the DFT code warned of cancelled_moments. In r²SCAN+rVV10 the rock salt phase has almost no gap, for which the run's four k-points are few.", "r²SCAN+rVV10": 840.6, "r²SCAN": 894.7, "PBEsol": 791.4, "LDA": 810.2, "HSE06": 911.0}, {"member": "Cr", "r²SCAN+rVV10": 782.1, "r²SCAN": 838.5, "PBEsol": 759.6, "LDA": 776.1, "HSE06": 846.6}, {"member": "Fe", "note": "Its own record lists a doubt. The search for electronic states lowered the rock salt phase by 0.08 eV a cell in PBEsol. The lower energy is used, but the atoms weren't relaxed again in that state. The cell's net moment differs between the rock salt phase and the wurtzite phase, at 2 against 10 μB in PBEsol and 2 against 10 μB in LDA, so the energy between them includes a change of spins.", "r²SCAN+rVV10": 858.5, "r²SCAN": 914.0, "PBEsol": 826.4, "LDA": 833.5, "HSE06": 921.7}], "agreement": {"margin": 2.0, "all methods": {"on_each_member's_sign": {"agree": 13, "disagree": 0}, "on_each_pair's_order": {"agree": 69, "disagree": 1, "too_close_to_tell": 8}}, "LDA against r²SCAN+rVV10": {"on_each_member's_sign": {"agree": 13, "disagree": 0}, "on_each_pair's_order": {"agree": 72, "disagree": 0, "too_close_to_tell": 6}, "mean_difference": -17.2, "mean_absolute_difference_as_percent_of_the_mean_size": 2.1, "mean_absolute_difference_in_changes_between_members_as_percent_of_their_mean_size": 26.4}, "HSE06 against r²SCAN+rVV10": {"on_each_member's_sign": {"agree": 13, "disagree": 0}, "on_each_pair's_order": {"agree": 73, "disagree": 1, "too_close_to_tell": 4}, "mean_difference": 64.6, "mean_absolute_difference_as_percent_of_the_mean_size": 7.8, "mean_absolute_difference_in_changes_between_members_as_percent_of_their_mean_size": 10.1}, "r²SCAN against r²SCAN+rVV10": {"on_each_member's_sign": {"agree": 12, "disagree": 0}, "on_each_pair's_order": {"agree": 62, "disagree": 0, "too_close_to_tell": 4}, "mean_difference": 55.5, "mean_absolute_difference_as_percent_of_the_mean_size": 6.7, "mean_absolute_difference_in_changes_between_members_as_percent_of_their_mean_size": 2.8}, "PBEsol against r²SCAN+rVV10": {"on_each_member's_sign": {"agree": 12, "disagree": 0}, "on_each_pair's_order": {"agree": 59, "disagree": 0, "too_close_to_tell": 7}, "mean_difference": -34.9, "mean_absolute_difference_as_percent_of_the_mean_size": 4.2, "mean_absolute_difference_in_changes_between_members_as_percent_of_their_mean_size": 29.3}}}, {"quantity": "the wurtzite phase's gap, in eV", "methods_and_checks": ["DFT, from structures that the learned potential PET-MAD proposed. Each semilocal functional has its own relaxations, and any other method is a single point on those of r²SCAN+rVV10. The gap counts a defect's level. The nearest checks against measurements follow. The HSE06 gap, against AlScN, AlBN, AlYN and ZnMgO films: 12% off on 13 values (mark 10%); the changes are 39% off; 7 of 8 go the right way. This missed our marks."], "members": [{"member": "Sc", "r²SCAN+rVV10": 2.48, "r²SCAN": 2.48, "PBEsol": 2.01, "LDA": 2.24, "HSE06": 3.36}, {"member": "B", "r²SCAN+rVV10": 2.47, "r²SCAN": 2.47, "PBEsol": 1.99, "LDA": 2.23, "HSE06": 3.37}, {"member": "Y", "r²SCAN+rVV10": 2.38, "r²SCAN": 2.38, "PBEsol": 1.92, "LDA": 2.14, "HSE06": 3.26}, {"member": "Gd", "r²SCAN+rVV10": 2.37, "r²SCAN": 2.36, "PBEsol": 1.9, "LDA": 2.13, "HSE06": 3.24}, {"member": "La", "r²SCAN+rVV10": 2.19, "r²SCAN": 2.19, "PBEsol": 1.72, "LDA": 1.92, "HSE06": 3.13}, {"member": "Lu", "r²SCAN+rVV10": 2.41, "r²SCAN": 2.4, "PBEsol": 1.94, "LDA": 2.17, "HSE06": 3.29}, {"member": "In", "r²SCAN+rVV10": 2.21, "r²SCAN": 2.2, "PBEsol": 1.74, "LDA": 1.97, "HSE06": 3.09}, {"member": "Er", "r²SCAN+rVV10": 2.39, "r²SCAN": 2.38, "PBEsol": 1.92, "LDA": 2.15, "HSE06": 3.27}, {"member": "Nd", "r²SCAN+rVV10": 2.34, "r²SCAN": 2.33, "PBEsol": 1.87, "LDA": 2.1, "HSE06": 3.21}, {"member": "Dy", "r²SCAN+rVV10": 2.38, "r²SCAN": 2.38, "PBEsol": 1.91, "LDA": 2.14, "HSE06": 3.26}, {"member": "Yb", "r²SCAN+rVV10": 2.4, "r²SCAN": 2.39, "PBEsol": 1.93, "LDA": 2.16, "HSE06": 3.28}, {"member": "Sb", "r²SCAN+rVV10": 0.97, "r²SCAN": 0.96, "PBEsol": 0.66, "LDA": 0.83, "HSE06": 1.62}, {"member": "Cr", "r²SCAN+rVV10": 0.59, "r²SCAN": 0.6, "PBEsol": 0.0, "LDA": 0.02, "HSE06": 1.96}, {"member": "Fe", "r²SCAN+rVV10": 1.86, "r²SCAN": 1.87, "PBEsol": 0.97, "LDA": 0.76, "HSE06": 3.12}], "agreement": {"margin": 0.03, "all methods": {"on_each_member's_sign": {"agree": 13, "disagree": 0, "too_close_to_tell": 1}, "on_each_pair's_order": {"agree": 70, "disagree": 3, "too_close_to_tell": 18}}, "r²SCAN against r²SCAN+rVV10": {"on_each_member's_sign": {"agree": 14, "disagree": 0}, "on_each_pair's_order": {"agree": 74, "disagree": 0, "too_close_to_tell": 17}, "mean_difference": -0.00357, "mean_absolute_difference_as_percent_of_the_mean_size": 0.3, "mean_absolute_difference_in_changes_between_members_as_percent_of_their_mean_size": 1.5}, "PBEsol against r²SCAN+rVV10": {"on_each_member's_sign": {"agree": 13, "disagree": 0, "too_close_to_tell": 1}, "on_each_pair's_order": {"agree": 74, "disagree": 0, "too_close_to_tell": 17}, "mean_difference": -0.497, "mean_absolute_difference_as_percent_of_the_mean_size": 23.6, "mean_absolute_difference_in_changes_between_members_as_percent_of_their_mean_size": 18.7}, "LDA against r²SCAN+rVV10": {"on_each_member's_sign": {"agree": 13, "disagree": 0, "too_close_to_tell": 1}, "on_each_pair's_order": {"agree": 73, "disagree": 1, "too_close_to_tell": 17}, "mean_difference": -0.32, "mean_absolute_difference_as_percent_of_the_mean_size": 15.2, "mean_absolute_difference_in_changes_between_members_as_percent_of_their_mean_size": 33.8}, "HSE06 against r²SCAN+rVV10": {"on_each_member's_sign": {"agree": 14, "disagree": 0}, "on_each_pair's_order": {"agree": 71, "disagree": 1, "too_close_to_tell": 19}, "mean_difference": 0.93, "mean_absolute_difference_as_percent_of_the_mean_size": 44.2, "mean_absolute_difference_in_changes_between_members_as_percent_of_their_mean_size": 29.7}}}, {"quantity": "the barrier to uniform reversal by the layered hexagonal structure, in meV per formula unit", "methods_and_checks": ["DFT, from structures that the learned potential PET-MAD proposed. Each semilocal functional has its own relaxations, and any other method is a single point on those of r²SCAN+rVV10. A barrier is its top over the starting state, so it leaves out the larger climb from any lower structure on the way. Barriers have no measured values. The nearest checks against measurements follow, for r²SCAN+rVV10. The steepest slope of a uniform reversal's energy against its polarisation, in stress-free cells, against alloy films' coercive fields: 4.0 times as large on 9 values (mark 50%). This missed our marks. In clamped AlScN it's 6 times. Films switch by nuclei and moving walls. That slope's relative changes, against those of coercive fields: the changes are 39% off; 12 of 14 go the right way. This met our marks."], "members": [{"member": "Sc", "r²SCAN+rVV10": 450.7, "r²SCAN": 457.2, "PBEsol": 428.9, "LDA": 445.1, "HSE06": 452.2}, {"member": "B", "r²SCAN+rVV10": 472.4, "r²SCAN": 472.0, "PBEsol": 453.5, "LDA": 474.3, "HSE06": 469.0}, {"member": "Y", "r²SCAN+rVV10": 454.6, "r²SCAN": 460.6, "PBEsol": 431.1, "LDA": 448.0, "HSE06": 455.3}, {"member": "Gd", "r²SCAN+rVV10": 458.9, "r²SCAN": 464.6, "PBEsol": 434.6, "LDA": 451.7, "HSE06": 459.6}, {"member": "La", "r²SCAN+rVV10": 469.0, "r²SCAN": 473.1, "PBEsol": 442.1, "LDA": 460.7, "HSE06": 467.9}, {"member": "Lu", "r²SCAN+rVV10": 454.3, "r²SCAN": 460.6, "PBEsol": 432.1, "LDA": 448.7, "HSE06": 455.7}, {"member": "In", "r²SCAN+rVV10": 483.2, "r²SCAN": 488.4, "PBEsol": 462.0, "LDA": 480.6, "HSE06": 483.7}, {"member": "Er", "r²SCAN+rVV10": 455.2, "r²SCAN": 461.3, "PBEsol": 432.2, "LDA": 448.9, "HSE06": 456.5}, {"member": "Nd", "r²SCAN+rVV10": 464.8, "r²SCAN": 469.8, "PBEsol": 438.8, "LDA": 456.8, "HSE06": 464.3}, {"member": "Dy", "r²SCAN+rVV10": 456.7, "r²SCAN": 462.7, "PBEsol": 433.0, "LDA": 450.0, "HSE06": 457.8}, {"member": "Yb", "r²SCAN+rVV10": 454.2, "r²SCAN": 460.5, "PBEsol": 431.8, "LDA": 448.4, "HSE06": 455.7}, {"member": "Sb", "note": "No value, for a reason that its own record gives."}, {"member": "Cr", "r²SCAN+rVV10": 446.2, "r²SCAN": 452.5, "PBEsol": 428.5, "LDA": 445.3, "HSE06": 447.7}, {"member": "Fe", "r²SCAN+rVV10": 470.4, "r²SCAN": 476.1, "PBEsol": 446.5, "LDA": 463.8, "HSE06": 472.0}], "agreement": {"margin": 2.0, "all methods": {"on_each_member's_sign": {"agree": 13, "disagree": 0}, "on_each_pair's_order": {"agree": 63, "disagree": 1, "too_close_to_tell": 14}}, "r²SCAN against r²SCAN+rVV10": {"on_each_member's_sign": {"agree": 13, "disagree": 0}, "on_each_pair's_order": {"agree": 67, "disagree": 0, "too_close_to_tell": 11}, "mean_difference": 5.29, "mean_absolute_difference_as_percent_of_the_mean_size": 1.2, "mean_absolute_difference_in_changes_between_members_as_percent_of_their_mean_size": 13.4}, "PBEsol against r²SCAN+rVV10": {"on_each_member's_sign": {"agree": 13, "disagree": 0}, "on_each_pair's_order": {"agree": 64, "disagree": 0, "too_close_to_tell": 14}, "mean_difference": -22.7, "mean_absolute_difference_as_percent_of_the_mean_size": 4.9, "mean_absolute_difference_in_changes_between_members_as_percent_of_their_mean_size": 24.5}, "LDA against r²SCAN+rVV10": {"on_each_member's_sign": {"agree": 13, "disagree": 0}, "on_each_pair's_order": {"agree": 64, "disagree": 0, "too_close_to_tell": 14}, "mean_difference": -5.25, "mean_absolute_difference_as_percent_of_the_mean_size": 1.2, "mean_absolute_difference_in_changes_between_members_as_percent_of_their_mean_size": 26.1}, "HSE06 against r²SCAN+rVV10": {"on_each_member's_sign": {"agree": 13, "disagree": 0}, "on_each_pair's_order": {"agree": 67, "disagree": 0, "too_close_to_tell": 11}, "mean_difference": 0.523, "mean_absolute_difference_as_percent_of_the_mean_size": 0.3, "mean_absolute_difference_in_changes_between_members_as_percent_of_their_mean_size": 12.1}}}, {"quantity": "the barrier on the lowest free path found, in meV per formula unit", "methods_and_checks": ["DFT, from structures that the learned potential PET-MAD proposed. Each semilocal functional has its own relaxations, and any other method is a single point on those of r²SCAN+rVV10. A barrier is its top over the starting state, so it leaves out the larger climb from any lower structure on the way. On a free path the rows of atoms needn't reverse in step, so its barrier depends on the cell's size. The main method is r²SCAN+rVV10. The other methods have only the saddle that is highest in the main one. Barriers have no measured values. The nearest checks against measurements follow, for r²SCAN+rVV10. The steepest slope of a uniform reversal's energy against its polarisation, in stress-free cells, against alloy films' coercive fields: 4.0 times as large on 9 values (mark 50%). This missed our marks. In clamped AlScN it's 6 times. Films switch by nuclei and moving walls. That slope's relative changes, against those of coercive fields: the changes are 39% off; 12 of 14 go the right way. This met our marks."], "members": [{"member": "Sc", "r²SCAN+rVV10": 116.2, "r²SCAN": 110.1, "PBEsol": 108.6, "LDA": 116.0, "HSE06": 106.5}, {"member": "B", "r²SCAN+rVV10": 114.8, "r²SCAN": 108.6, "PBEsol": 107.6, "LDA": 115.5, "HSE06": 104.8}, {"member": "Y", "r²SCAN+rVV10": 112.3, "r²SCAN": 105.7, "PBEsol": 105.4, "LDA": 113.4, "HSE06": 102.0}, {"member": "Gd", "r²SCAN+rVV10": 111.6, "r²SCAN": 104.7, "PBEsol": 104.6, "LDA": 112.7, "HSE06": 100.8}, {"member": "La", "r²SCAN+rVV10": 107.2, "r²SCAN": 100.9, "PBEsol": 100.5, "LDA": 107.5, "HSE06": 97.6}, {"member": "Lu", "r²SCAN+rVV10": 114.9, "r²SCAN": 108.6, "PBEsol": 107.6, "LDA": 115.2, "HSE06": 104.8}, {"member": "In", "r²SCAN+rVV10": 119.2, "r²SCAN": 112.5, "PBEsol": 111.7, "LDA": 119.8, "HSE06": 108.5}, {"member": "Er", "r²SCAN+rVV10": 113.3, "r²SCAN": 106.5, "PBEsol": 106.1, "LDA": 114.2, "HSE06": 102.6}, {"member": "Nd", "r²SCAN+rVV10": 109.9, "r²SCAN": 103.7, "PBEsol": 103.1, "LDA": 110.4, "HSE06": 100.0}, {"member": "Dy", "r²SCAN+rVV10": 112.5, "r²SCAN": 105.7, "PBEsol": 105.4, "LDA": 113.5, "HSE06": 101.8}, {"member": "Yb", "r²SCAN+rVV10": 114.4, "r²SCAN": 108.2, "PBEsol": 107.1, "LDA": 114.7, "HSE06": 104.5}, {"member": "Sb", "note": "Its own record lists a doubt. r²SCAN+rVV10 found no saddle near the free path's top, which was only relaxed across PET-MAD's path, and wasn't relaxed in other functionals. The free path's top lies at 3.43 eV a cell in PET-MAD and 5.70 in r²SCAN+rVV10, where an atom has moved 0.79 Å from the path. So the search is a poor guide here, and it wasn't tested that this saddle still joins the two states.", "HSE06": 107.9}, {"member": "Cr", "r²SCAN+rVV10": 112.3, "r²SCAN": 106.2, "PBEsol": 106.1, "LDA": 113.4, "HSE06": 102.4}, {"member": "Fe", "r²SCAN+rVV10": 123.3, "r²SCAN": 117.1, "PBEsol": 115.5, "LDA": 123.4, "HSE06": 113.7}]}, {"quantity": "the polarisation that reverses by the layered hexagonal structure, in μC/cm²", "methods_and_checks": ["DFT, from structures that the learned potential PET-MAD proposed. Each semilocal functional has its own relaxations, and any other method is a single point on those of r²SCAN+rVV10. The nearest checks against measurements follow, for r²SCAN+rVV10. The polarisation, against the remanent one of AlScN, AlBN, AlYN, AlGdN, GaScN and ZnMgO films: 7% off on 15 values (mark 10%); the changes are 37% off; 6 of 6 go the right way. This met our marks."], "members": [{"member": "Sc", "r²SCAN+rVV10": 132.4, "r²SCAN": 131.8, "PBEsol": 132.1, "LDA": 134.8}, {"member": "B", "r²SCAN+rVV10": 136.5, "r²SCAN": 135.9, "PBEsol": 136.1, "LDA": 139.0}, {"member": "Y", "r²SCAN+rVV10": 131.3, "r²SCAN": 130.6, "PBEsol": 130.9, "LDA": 133.6}, {"member": "Gd", "r²SCAN+rVV10": 131.2, "r²SCAN": 130.6, "PBEsol": 130.8, "LDA": 133.6}, {"member": "La", "r²SCAN+rVV10": 131.0, "r²SCAN": 130.3, "PBEsol": 130.5, "LDA": 133.3}, {"member": "Lu", "r²SCAN+rVV10": 131.8, "r²SCAN": 131.1, "PBEsol": 131.4, "LDA": 134.2}, {"member": "In", "r²SCAN+rVV10": 132.9, "r²SCAN": 132.2, "PBEsol": 132.5, "LDA": 135.3}, {"member": "Er", "r²SCAN+rVV10": 131.4, "r²SCAN": 130.8, "PBEsol": 131.1, "LDA": 133.8}, {"member": "Nd", "r²SCAN+rVV10": 131.0, "r²SCAN": 130.4, "PBEsol": 130.6, "LDA": 133.3}, {"member": "Dy", "r²SCAN+rVV10": 131.3, "r²SCAN": 130.7, "PBEsol": 131.0, "LDA": 133.7}, {"member": "Yb", "r²SCAN+rVV10": 131.6, "r²SCAN": 131.0, "PBEsol": 131.2, "LDA": 134.0}, {"member": "Sb", "r²SCAN+rVV10": 128.8, "r²SCAN": 128.0, "PBEsol": 128.5, "LDA": 131.3}, {"member": "Cr", "note": "No value, for a reason that its own record gives."}, {"member": "Fe", "note": "No value, for a reason that its own record gives."}], "agreement": {"margin": 0.3, "all methods": {"on_each_member's_sign": {"agree": 12, "disagree": 0}, "on_each_pair's_order": {"agree": 48, "disagree": 0, "too_close_to_tell": 18}}, "r²SCAN against r²SCAN+rVV10": {"on_each_member's_sign": {"agree": 12, "disagree": 0}, "on_each_pair's_order": {"agree": 48, "disagree": 0, "too_close_to_tell": 18}, "mean_difference": -0.65, "mean_absolute_difference_as_percent_of_the_mean_size": 0.5, "mean_absolute_difference_in_changes_between_members_as_percent_of_their_mean_size": 4.0}, "PBEsol against r²SCAN+rVV10": {"on_each_member's_sign": {"agree": 12, "disagree": 0}, "on_each_pair's_order": {"agree": 48, "disagree": 0, "too_close_to_tell": 18}, "mean_difference": -0.375, "mean_absolute_difference_as_percent_of_the_mean_size": 0.3, "mean_absolute_difference_in_changes_between_members_as_percent_of_their_mean_size": 3.7}, "LDA against r²SCAN+rVV10": {"on_each_member's_sign": {"agree": 12, "disagree": 0}, "on_each_pair's_order": {"agree": 49, "disagree": 0, "too_close_to_tell": 17}, "mean_difference": 2.39, "mean_absolute_difference_as_percent_of_the_mean_size": 1.8, "mean_absolute_difference_in_changes_between_members_as_percent_of_their_mean_size": 4.1}}}]}